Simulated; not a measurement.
{"formula": "Fe8Ir", "space_group": "I4/mmm", "property": "plasma frequency and Fermi velocity", "method": {"name": "r²SCAN", "program": "The DFT code and BoltzTraP2 26.3.1", "known_error": "In our tests on 28 metals, its plasma frequencies missed the measured ones by 13% in the median and were mostly too high, most of all in the magnets Fe and FeSn, at 1.7 and 2.6 times the measured."}, "notes": ["BoltzTraP2 interpolated the bands from 457 irreducible k-points. The sums over the Fermi surface are at 300 K, without spin–orbit coupling. The plasma frequency is Drude's, unscreened. All electrons are taken to have one mean free path λ, which isn't calculated. Correlations that make electrons heavier are left out.", "These are the figures of the magnetic order that is given, and can change much with that order.", "The remaining notes are on the crystal's structure and ground state.", "r²SCAN puts the magnetic metals Cr, Fe and Co too low in energy beside many of their compounds, so one that has been made can seem unstable, most of all where that element is among its competing phases.", "r²SCAN can give a metal moments that are too large, or that the real one lacks, and can choose the wrong order."], "values": {"plasma_frequency_eV": 5.22, "rms_fermi_velocity_1e5_m_per_s": 4.29, "resistivity_times_mean_free_path_1e-16_ohm_m2": 9.81, "lowest_plasma_frequency_eV": 5.06, "highest_plasma_frequency_eV": 5.51, "resistivity_times_mean_free_path_along_best_axis_1e-16_ohm_m2": 7.5, "resistivity_times_mean_free_path_along_worst_axis_1e-16_ohm_m2": 11.6, "spin_polarisation_of_current_percent": 44}, "structure": {"cell": {"a": 8.709, "c": 2.894}, "sites": [["Fe", "8h", 0.33, 0.33, 0], ["Fe", "8i", 0.3355, 0, 0], ["Ir", "2a", 0, 0, 0]], "relaxed_in": "r²SCAN", "starting_structure": "a calculated one from the Alexandria database"}, "ground_state": {"method": "r²SCAN", "program": "dft", "energy_above_hull_meV_per_atom": 6, "magnetic_order": "ferromagnetic"}, "notes_on_the_results": {"notes": ["The plasma frequency is 5.06 eV in the ab plane and 5.51 along c, with a root mean square of 5.22.", "The resistivity times λ is 11.6 × 10⁻¹⁶ Ω m² in the ab plane and 7.50 along c, with a harmonic mean of 9.81.", "The mean plasma frequency is 4.42 eV for the majority spin and 2.77 eV for the minority spin, which add in squares. In these sums the two spins have 0.16 and 0.53 states per eV and atom, with root-mean-square velocities of 7.66 and 2.59 × 10⁵ m/s. With one relaxation time, the current's spin polarisation is 44%, in favour of the majority spin."]}, "run_times": {"this_property": ["r²SCAN single point with band energies, 6 runs (9 atoms, 768 k-points, spin-polarised): from 13 s (bands at 78 k-points) to 22 s (bands at 320 k-points) on 16 vCPUs (AMD EPYC), summing to 1.8 min.", "BoltzTraP2, band interpolation and Boltzmann transport, 3 runs (9 atoms, 19 bands): from 23 s (457 irreducible k-points) to 33 s (78 irreducible k-points) on 4 vCPUs (AMD EPYC), summing to 82 s.", "Together these used 34 vCPU-minutes."]}}